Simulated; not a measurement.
{"title": "The residual resistivity of Al3Sc (L12) with vacancies on sites of Al, 12.0 for each 100 of all its sites, which is 16% of its Al sites", "composition, at.%": {"Sc": 28.4, "Al": 71.6}, "the perfect crystal": "Al3Sc (L12), Pm-3m (221)", "series": ["The residual resistivity of Al3Sc (L12) with vacancies on sites of Al", "The residual resistivity of Al3Sc (L12) with defects, about 12 for each 100 of all the crystal's sites", "The residual resistivity of aluminides with vacancies on sites of Al, about 12 for each 100 of all the crystal's sites"], "method": "The Kubo–Greenwood formula, summed by our own script on the levels and velocities of plane-wave PAW DFT in VASP 6.6.1, in r²SCAN, PBEsol and LDA, all on structures that PBEsol relaxed at 400 eV on 2×2×2 k-points. Each method has one self-consistent run on each cell, on 8 other inequivalent k-points, at 400 eV, with a Gaussian smearing of 0.1 eV and the PBE PAW datasets Al and Sc_sv. The runs have no spin, and no moments were tried. A periodic cell conducts perfectly by itself, so each one's conductivity, as a mean over directions, was summed with an added scattering rate η of 0.1 to 0.5 eV (a Lorentzian's half width), and fitted to 1/(ρ + aη) + cη. The result is the cells' mean ρ, and the extrapolation is our own. The atoms are at rest, so it leaves out phonons, as well as grain boundaries, surfaces, spin–orbit coupling and localisation beyond the cell.", "structures found by": "Three supercells of different shapes each had 52 Sc and 156 Al sites. In each, 25 random Al atoms were taken out. Each cell was shaken and relaxed on the learned potential PET-MAD, and PBEsol then relaxed its atoms and its cell. The disorder is frozen in, and wasn't annealed. We didn't calculate whether the crystal would hold so much, or would hold it in this form, so a real film may instead have other defects, clusters or a second phase.", "our tests": "We compared about 680 of our results with about 3 defects for each 100 sites, in PBEsol, with the dilute limit by another method and program, which they needn't match exactly. In hosts with ample carriers, about 530 defects with no spin gave a median of 0.99 times that limit, with four fifths between 0.78 and 1.22 times, and all between 0.3 and 2.5. Another 70 weak scatterers, whose limit is under 5 µΩ·cm, gave 0.8 to 2.3 times, and 34 that were run with spin 0.2 to 1.9. In semimetals and other hosts with few carriers, 46 gave 0.1 to 3.3 times. That leaves out the cases that we call unresolved and ten whose guests lay in another place, and no larger amount was compared. The functionals share these errors, so their spread is no bound on them.", "lab check": "This method narrowly passed its lab check on crystals. r²SCAN (or PBEsol, for three with moments) was off by a factor of 1.32 on average, where our limit for passing is 1.35, against the measured residual resistivities of 21 crystals with 2 to 26% of vacancies or solutes. It gave 0.6 to 1.3 times the measured value, but 3.5 times for one nitride whose perfect crystal is unstable. It put in the right order all ten pairs that differ only in amount, and whose measured values differ by over 20%. None had interstitials or exchanged atoms, and none was of NiAl, TiN, Ru, Mo, Rh or Ir.", "results": {"r²SCAN": {"the residual resistivity, in µΩ·cm": 116, "the same from each cell alone, µΩ·cm": [118, 114, 117], "the same from η of 0.2 to 0.6 eV, µΩ·cm": 118, "the same for the perfect crystal, which should give zero, µΩ·cm": 0.2, "states at the Fermi level, per eV and atom": 0.42, "the perfect crystal's states there": 0.29}, "PBEsol": {"the residual resistivity, in µΩ·cm": 115, "the same from each cell alone, µΩ·cm": [117, 112, 114], "the same from η of 0.2 to 0.6 eV, µΩ·cm": 116, "the same for the perfect crystal, which should give zero, µΩ·cm": 0.3, "states at the Fermi level, per eV and atom": 0.46, "the perfect crystal's states there": 0.31}, "LDA": {"the residual resistivity, in µΩ·cm": 115, "the same from each cell alone, µΩ·cm": [119, 113, 115], "the same from η of 0.2 to 0.6 eV, µΩ·cm": 117, "the same for the perfect crystal, which should give zero, µΩ·cm": 0.3, "states at the Fermi level, per eV and atom": 0.46, "the perfect crystal's states there": 0.31}}, "the methods' range, as % of their mean": 1, "the resistivity over the number of defects for each 100 of all the sites, µΩ·cm": {"r²SCAN": 9.7, "PBEsol": 9.6, "LDA": 9.6}, "each element's rough share of the states at the Fermi level within the atoms' spheres, in r²SCAN, %": {"Sc": 72, "Al": 28}, "the relaxed cells, in PBEsol": {"density, g/cm³": 2.82, "the perfect crystal's density, g/cm³": 3.09, "swelling over the perfect crystal with as many sites, % by volume (unsure by 0.5 points or more)": -2.0, "the largest principal strain of any cell against the perfect crystal, at equal volumes, % (unsure by up to 2 points)": 0.6, "rms move of the atoms from their sites, Å": 0.07, "shortest and typical distance from an atom of the first element to the nearest of the second, Å": {"Sc–Sc": [3.61, 3.98], "Sc–Al": [2.78, 2.84], "Al–Al": [2.75, 2.82]}}, "the first cell": {"vectors, Å": [[0.007, 8.054, -12.191], [0.004, 12.086, 8.131], [16.215, 0.008, -0.004]], "atoms, Å": [["Al", 16.2, 10.04, -10.19], ["Al", 2.02, 7.99, -10.18], ["Al", 2.01, 2.02, 0.0], ["Al", 0.03, 6.11, -2.0], ["Al", 2.02, 4.11, -2.07], ["Al", 2.03, 6.13, -4.03], ["Al", 0.03, 5.99, 2.07], ["Al", 2.02, 4.03, 2.0], ["Al", 16.21, 10.07, -6.07], ["Al", 1.96, 7.98, -6.15], ["Al", 2.0, 10.0, -8.13], ["Al", 1.99, 8.2, -2.03], ["Al", 16.2, 10.12, 1.95], ["Al", 2.03, 10.09, 0.01], ["Al", 16.15, 10.05, 6.04], ["Al", 2.02, 16.06, -6.15], ["Al", 1.98, 10.09, 4.08], ["Al", 0.03, 14.03, -6.06], ["Al", 2.05, 12.0, -6.07], ["Al", 2.03, 14.04, -8.12], ["Al", 2.15, 12.09, -1.99], ["Al", 2.08, 14.03, -4.03], ["Al", 16.22, 14.15, 1.97], ["Al", 2.02, 12.1, 2.04], ["Al", 2.06, 14.16, -0.01], ["Al", 0.03, 2.0, -2.06], ["Al", 2.01, 14.12, 4.06], ["Al", 16.18, 18.09, -2.06], ["Al", 2.03, 16.11, -2.03], ["Al", 2.01, 18.11, -4.13], ["Al", 16.2, 6.09, -6.06], ["Al", 4.05, 10.04, -10.14], ["Al", 6.1, 8.04, -10.16], ["Al", 6.08, 2.01, 0.0], ["Al", 6.06, 4.06, -2.02], ["Al", 6.07, 6.09, -4.03], ["Al", 4.04, 6.01, 2.05], ["Al", 6.08, 4.02, 2.05], ["Al", 6.06, 6.04, 0.0], ["Al", 6.13, 8.13, -6.08], ["Al", 6.11, 10.06, -8.1], ["Al", 4.09, 10.07, -2.01], ["Al", 6.05, 8.01, -2.02], ["Al", 6.13, 10.11, -4.04], ["Al", 3.99, 10.04, 2.02], ["Al", 6.03, 8.06, 2.03], ["Al", 6.07, 10.07, -0.01], ["Al", 4.01, 10.06, 6.08], ["Al", 6.08, 16.08, -6.11], ["Al", 6.05, 10.05, 4.06], ["Al", 4.08, 14.04, -6.09], ["Al", 6.08, 12.04, -6.12], ["Al", 6.08, 14.08, -8.1], ["Al", 4.11, 14.13, -1.97], ["Al", 4.0, 14.15, 2.04], ["Al", 6.06, 12.09, 2.03], ["Al", 6.09, 14.12, 0.01], ["Al", 4.02, 2.05, -2.03], ["Al", 6.05, 12.06, 6.1], ["Al", 6.1, 14.12, 4.08], ["Al", 4.05, 18.1, -2.05], ["Al", 6.11, 16.05, -2.06], ["Al", 6.1, 18.05, -4.04], ["Al", 4.09, 6.13, -6.02], ["Al", 6.06, 4.03, -6.08], ["Al", 6.1, 6.05, -8.16], ["Al", 8.11, 10.06, -10.14], ["Al", 10.14, 8.01, -10.17], ["Al", 10.15, 1.99, 0.04], ["Al", 8.14, 6.05, -2.01], ["Al", 10.15, 4.0, -2.03], ["Al", 10.14, 6.04, -4.06], ["Al", 8.12, 6.05, 2.06], ["Al", 10.16, 4.05, 2.05], ["Al", 10.16, 6.05, 0.0], ["Al", 8.2, 10.11, -6.1], ["Al", 10.18, 10.06, -8.11], ["Al", 8.04, 10.13, -2.02], ["Al", 10.13, 8.11, -2.02], ["Al", 10.13, 10.16, -4.07], ["Al", 8.1, 10.07, 2.06], ["Al", 10.17, 8.08, 2.07], ["Al", 10.13, 10.1, 0.05], ["Al", 8.14, 10.01, 6.09], ["Al", 10.14, 10.08, 4.1], ["Al", 10.16, 12.24, -6.09], ["Al", 10.21, 6.1, 4.09], ["Al", 8.12, 14.13, -2.0], ["Al", 10.04, 12.1, -2.02], ["Al", 8.16, 14.11, 2.07], ["Al", 10.14, 12.1, 2.08], ["Al", 10.13, 14.15, -0.03], ["Al", 8.13, 2.02, -2.03], ["Al", 10.15, 12.07, 6.07], ["Al", 8.17, 18.09, -2.05], ["Al", 10.14, 16.07, -2.07], ["Al", 10.1, 18.09, -4.12], ["Al", 8.09, 6.05, -6.04], ["Al", 10.13, 4.06, -6.09], ["Al", 12.2, 10.03, -10.17], ["Al", 14.16, 8.01, -10.21], ["Al", 14.18, 1.96, -0.05], ["Al", 12.19, 6.06, -2.02], ["Al", 14.2, 4.03, -2.04], ["Al", 14.19, 6.08, -4.05], ["Al", 12.21, 6.08, 2.04], ["Al", 14.21, 3.96, 2.02], ["Al", 14.22, 6.05, 0.03], ["Al", 12.15, 10.1, -6.07], ["Al", 14.14, 8.1, -6.07], ["Al", 12.16, 10.15, -2.0], ["Al", 14.23, 8.11, -1.97], ["Al", 14.17, 10.12, -4.02], ["Al", 14.23, 10.13, -0.01], ["Al", 14.27, 16.1, -6.16], ["Al", 12.21, 14.14, -6.15], ["Al", 14.2, 12.07, -6.08], ["Al", 14.23, 14.06, -8.15], ["Al", 14.18, 12.18, -2.05], ["Al", 14.2, 14.12, -4.09], ["Al", 12.15, 14.07, 2.02], ["Al", 14.22, 12.07, 1.96], ["Al", 14.18, 14.13, -0.03], ["Al", 12.14, 1.96, -2.07], ["Al", 14.25, 12.08, 6.08], ["Al", 14.17, 14.07, 4.05], ["Al", 12.16, 18.07, -2.08], ["Al", 14.16, 16.06, -2.07], ["Al", 12.15, 6.05, -6.04], ["Al", 14.2, 4.05, -6.08], ["Al", 14.16, 6.07, -8.12], ["Sc", 16.22, 20.11, -4.08], ["Sc", 16.21, 4.07, -4.07], ["Sc", 0.01, 4.03, -0.02], ["Sc", 16.15, 8.05, -8.15], ["Sc", 16.21, 8.13, -4.04], ["Sc", 0.05, 8.03, 0.1], ["Sc", 16.21, 8.05, 3.96], ["Sc", 0.01, 12.01, -8.12], ["Sc", 0.07, 12.0, -3.95], ["Sc", 0.06, 12.15, -0.1], ["Sc", 16.18, 12.09, 4.0], ["Sc", 0.03, 16.09, -4.09], ["Sc", 16.2, 16.18, -0.01], ["Sc", 4.04, 12.08, 8.12], ["Sc", 4.04, 4.07, -4.04], ["Sc", 4.03, 4.06, -0.01], ["Sc", 4.07, 8.03, -8.12], ["Sc", 4.01, 8.2, -4.1], ["Sc", 3.98, 7.99, -0.02], ["Sc", 4.02, 8.03, 4.05], ["Sc", 4.04, 12.03, -8.12], ["Sc", 4.16, 12.11, -4.03], ["Sc", 4.08, 12.1, 0.03], ["Sc", 4.04, 12.1, 4.06], ["Sc", 4.06, 16.06, -4.08], ["Sc", 4.04, 16.2, 0.05], ["Sc", 8.1, 12.07, 8.11], ["Sc", 8.1, 4.04, -4.03], ["Sc", 8.12, 4.03, 0.01], ["Sc", 8.17, 8.04, -8.11], ["Sc", 8.14, 8.09, -4.05], ["Sc", 8.11, 8.06, 0.02], ["Sc", 8.11, 8.04, 4.09], ["Sc", 8.16, 12.12, -8.09], ["Sc", 8.07, 12.22, -4.11], ["Sc", 8.1, 12.11, 0.04], ["Sc", 8.08, 12.07, 4.08], ["Sc", 8.19, 15.94, -4.16], ["Sc", 8.11, 16.14, 0.03], ["Sc", 12.18, 20.05, -4.11], ["Sc", 12.16, 4.0, -4.06], ["Sc", 12.18, 4.01, 0.0], ["Sc", 12.11, 8.0, -8.12], ["Sc", 12.15, 8.1, -4.01], ["Sc", 12.2, 8.11, 0.03], ["Sc", 12.33, 8.21, 3.96], ["Sc", 12.2, 12.06, -8.15], ["Sc", 12.11, 12.2, -4.03], ["Sc", 12.13, 12.12, -0.01], ["Sc", 12.25, 11.92, 4.05], ["Sc", 12.14, 16.17, -4.21], ["Sc", 12.16, 16.15, 0.02]]}, "run_times": ["relaxations with the learned potential PET-MAD, and not DFT, 4 runs (183 to 208 atoms): 47 to 136 s each on 4 vCPUs (AMD EPYC).", "PBEsol relaxation, in VASP, 4 runs (183 to 208 atoms): 578 to 2,163 s each on 32 vCPUs (AMD EPYC, Intel Xeon).", "r²SCAN single point with optical matrix elements, in VASP, 6 runs (183 to 208 atoms): 1,634 to 2,637 s each on 32 vCPUs (AMD EPYC).", "PBEsol single point with optical matrix elements, in VASP, 6 runs (183 to 208 atoms): 870 to 2,054 s each on 32 vCPUs (AMD EPYC, Intel Xeon).", "LDA single point with optical matrix elements, in VASP, 6 runs (183 to 208 atoms): 1,033 to 1,498 s each on 32 vCPUs (AMD EPYC, Intel Xeon)."]}